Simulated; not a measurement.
{"material": "amorphous Si₅₅Ca₃₇Ti₈ oxide", "nominal_atomic_percent": {"Ca": 14.07, "O": 61.98, "Si": 20.91, "Ti": 3.04}, "how_its_cells_were_made": "The learned potential PET-MAD-S 1.6 cooled 6 melts of about 100 atoms (starting temperature 3700 to 4000 K) at 82 to 89 K/ps, with its pressure corrected to DFT's, to 45% of their starting temperature, and then to 300 K in a few ps. VASP, in r²SCAN+rVV10 without spin, then relaxed each glass's atoms and volume at 0 K. Springs kept the hot anions from pairing. So fast a quench leaves more disorder than a real glass has, and the composition may really crystallise or unmix.", "cell": "Number 5 of 6. One cell's values scatter about the glass's.", "atoms_in_the_cell": {"Ca": 14, "O": 62, "Si": 21, "Ti": 3}, "structure": {"method": "A learned potential's quench, last relaxed in r²SCAN+rVV10 by our DFT code.", "cubic_cell_side_angstrom": 11.357, "positions_angstrom": {"Ca": [[0.08, 7.96, 8.5], [0.68, 8.99, 0.27], [6.28, 9.18, 4.28], [3.44, 7.18, 5.4], [10.88, 6.98, 5.11], [0.93, 5.03, 2.6], [2.51, 4.11, 10.95], [9.44, 9.96, 3.0], [10.81, 1.85, 5.49], [1.23, 0.27, 9.02], [3.77, 10.06, 1.23], [2.27, 1.6, 3.13], [5.25, 9.86, 7.89], [5.57, 1.65, 7.81]], "O": [[7.61, 2.7, 7.48], [11.17, 8.65, 3.51], [10.35, 2.78, 7.57], [11.0, 9.78, 9.72], [10.35, 11.03, 0.66], [8.33, 6.22, 4.76], [7.95, 9.74, 7.57], [10.56, 0.8, 3.08], [9.58, 2.17, 0.91], [8.96, 7.78, 9.05], [2.88, 4.97, 6.23], [7.38, 3.56, 0.5], [1.89, 7.94, 10.04], [1.59, 6.81, 3.88], [4.08, 5.8, 2.62], [7.9, 4.3, 2.95], [10.65, 3.65, 9.82], [8.19, 2.18, 9.86], [9.36, 5.57, 11.27], [10.3, 0.76, 9.53], [5.44, 3.53, 2.24], [8.22, 10.23, 4.92], [1.45, 3.09, 4.72], [2.21, 9.2, 4.55], [2.74, 3.67, 1.98], [9.12, 0.58, 6.81], [3.99, 6.12, 11.34], [3.03, 0.29, 5.05], [5.11, 8.04, 1.51], [6.04, 0.16, 9.45], [0.63, 5.07, 0.36], [9.92, 8.26, 0.46], [2.68, 5.38, 8.87], [0.6, 4.53, 7.32], [11.03, 5.86, 9.23], [3.5, 0.16, 7.76], [4.4, 9.33, 5.82], [3.95, 3.67, 4.31], [5.72, 6.94, 4.9], [7.16, 7.77, 11.28], [1.57, 7.02, 6.99], [7.36, 7.42, 6.88], [3.34, 0.92, 1.36], [3.35, 2.41, 6.52], [2.27, 1.99, 10.36], [4.44, 7.94, 8.79], [9.19, 4.94, 7.62], [10.41, 5.1, 3.72], [4.43, 10.21, 3.36], [8.35, 10.47, 10.38], [2.06, 8.72, 1.97], [6.42, 0.11, 6.49], [6.33, 5.77, 1.36], [6.8, 4.91, 6.39], [7.25, 0.93, 0.51], [5.99, 10.07, 0.27], [1.94, 10.85, 11.1], [1.11, 0.87, 6.79], [0.84, 1.53, 1.19], [9.98, 8.14, 6.74], [8.86, 3.67, 5.3], [7.44, 9.09, 2.33]], "Si": [[7.92, 10.88, 6.36], [1.88, 5.52, 7.45], [8.12, 4.02, 6.76], [2.81, 3.54, 5.46], [10.62, 4.36, 8.29], [10.77, 5.06, 10.68], [2.7, 0.87, 6.58], [4.86, 6.45, 1.32], [8.61, 8.25, 7.54], [4.05, 4.16, 2.76], [8.9, 4.81, 4.1], [8.16, 2.22, 0.1], [9.94, 10.77, 10.39], [6.81, 4.29, 1.78], [6.88, 11.15, 10.75], [2.17, 1.0, 0.27], [3.56, 10.12, 4.69], [6.57, 8.74, 1.05], [6.96, 6.39, 5.71], [10.65, 1.09, 1.5], [1.39, 8.36, 3.37]], "Ti": [[9.16, 1.7, 8.34], [3.34, 7.01, 9.72], [8.86, 7.32, 10.85]]}}, "density": {"method": "The volume that VASP's r²SCAN+rVV10 gave after the learned potential's quench.", "known_error": "It was 4% from the measured density (root mean square) in 45 oxide glasses and dense films.", "g_per_cm3": 2.59}, "thermal_conductivity": {"method": "Calculated by the harmonic theory of Allen and Feldman, in r²SCAN+rVV10 without spin, by our plane-wave PAW DFT code. That relaxed the cell's atoms again at its volume, to 0.003 eV/Å, and found its force constants by perturbation theory, at 500 eV and Γ. They were interpolated to 4×4×4 wavevectors, with the long-ranged forces of the Born charges. A mode's diffusivity sums its couplings to the others by the heat flux, and we gave that sum's delta function a Gaussian's standard deviation of 1.3 meV, which is four spacings of the lower half of the modes. The modes have Bose–Einstein statistics, and the structure is frozen at every temperature. Anharmonicity, the long free paths of sound waves, any electrons' heat and a film's interfaces are left out.", "known_error": "It usually reads low, and it failed its check on films. For about 55 bulk oxide glasses at room temperature, it gave a median 0.8 of the measured value, and 0.65 to 1.1 for eight in ten. About a quarter of those were measured as diffusivities, which we multiplied by our own heat capacities. For 19 oxide and nitride films the median was 0.8 too, but that range was 0.5 to 1.6, and it predicted the changes between one laboratory's films no better than assuming none. In–Zn and In–Ga–Zn oxides read 0.45 to 0.75, and no oxide of Hf or Zr could be checked. Other temperatures are nearly unchecked, and the cold values can be much lower still, as Si₃N₄'s was at 100 K.", "cautions": ["Some of these results are doubtful; see the notes after them."], "at_300_k_w_per_m_k": 0.779, "along_x_y_and_z_at_300_k_w_per_m_k": [0.738, 0.746, 0.854], "by_temperature_w_per_m_k": {"100 K": 0.439, "150 K": 0.582, "200 K": 0.673, "250 K": 0.734, "300 K": 0.779, "400 K": 0.839, "500 K": 0.876, "600 K": 0.9}, "notes_on_the_results": {"cautions": ["In this cell, some interpolated modes away from Γ are imaginary, and are left out."]}}, "dielectric_response": {"method": "Perturbation theory in r²SCAN+rVV10 by our DFT code, on a shifted 2×2×2 mesh, with the ions' part from the harmonic modes at Γ. One soft mode can dominate that part in a cell.", "known_error": "These weren't themselves checked against measurements. In 356 oxide cells both constants were a median 2% above those of a method in VASP, whose static constant erred by about 25% against measured oxides. That one was 1.6 to 1.8 times too high for five of nine films with much La or Zr, and only 0.4 to 0.6 of the four highest measured constants, those of Nb₂O₅, SrTa₂O₆, LaLuO₃ and a bismuth borate.", "electronic_dielectric_constant": 2.56, "static_dielectric_constant": 9.18, "mean_born_charges_e": {"Ca": 2.35, "O": -1.76, "Si": 3.12, "Ti": 3.58}}, "run_times": ["r²SCAN+rVV10 relaxation, perturbation theory with a field and Allen–Feldman sums in our DFT code (100 atoms): 454 s on 16 vCPUs (AMD EPYC)."]}